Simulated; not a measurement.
{"formula": "Se2S", "space_group": "C2", "property": "Seebeck coefficient against doping and temperature", "of": {"carriers": "holes"}, "method": {"name": "Boltzmann equation at a constant relaxation time, on HSE06's bands with spin–orbit coupling, as our own script fitted them to its levels and r²SCAN's", "program": "The DFT code and BoltzTraP2 26.3.1", "known_error": "In our only tests with gaps over 1 eV in r²SCAN, on three oxides and TiCoSb, whose gaps reach 2.2 eV, it fell short of all 14 measured coefficients, typically by a third."}, "notes": ["BoltzTraP2 interpolated the bands from 664 k-points that symmetry leaves distinct, and misses further points near the edges by about 1 meV.", "Each mass is that of one parabolic band with as many holes and the same conductivity or Seebeck coefficient.", "The values without an axis are for grains of all orientations side by side. In so low a symmetry the axes are the conductivity's principal ones, which are found anew at each doping and temperature.", "While one sign of carrier conducts, the coefficient depends on how the relaxation time changes with energy, and not on its length. The second set of values has scattering in proportion to the density of states, which in doped crystals missed measurements by more, nearly always falling short, and sometimes had the wrong sign.", "The highest power factor is sought among the dopings of 10¹⁷ to 10²¹ per cm³ that give the coefficient the carriers' own sign, and leave the Fermi level within 0.5 eV of the gap.", "Doping only moves the Fermi level in the static crystal's bands, which is crude at 10²¹ per cm³. Phonon drag and polarons are left out, and whether the crystal can be so doped or so heated isn't calculated.", "The remaining notes are on the crystal's structure and ground state.", "The gap in r²SCAN+rVV10 is typically 20 to 30% too narrow, by our tests."], "values": {"net_doping_per_cm3": [1e+18, 1e+19, 1e+20, 1e+21], "seebeck_coefficient_microvolt_per_K": {"300 K": [598, 400, 206, 57], "600 K": [675, 477, 280, 102], "900 K": [718, 520, 322, 134]}, "seebeck_coefficient_with_scattering_by_density_of_states_microvolt_per_K": {"300 K": [556, 359, 170, 36], "600 K": [635, 437, 242, 76], "900 K": [682, 484, 287, 107]}, "seebeck_coefficient_by_axis_microvolt_per_K": {"best conducting": {"300 K": [593, 395, 202, 56], "600 K": [672, 474, 278, 102], "900 K": [718, 519, 322, 136]}, "second": {"300 K": [598, 400, 207, 55], "600 K": [674, 475, 279, 97], "900 K": [714, 516, 318, 128]}, "third": {"300 K": [610, 411, 215, 60], "600 K": [682, 484, 287, 105], "900 K": [723, 525, 327, 136]}}, "conductivity_over_relaxation_time_1e18_per_ohm_m_s": {"300 K": [0.052, 0.52, 5.2, 44], "600 K": [0.048, 0.48, 4.7, 41], "900 K": [0.043, 0.43, 4.3, 38]}, "conductivity_over_relaxation_time_by_axis_1e18_per_ohm_m_s": {"best conducting": {"300 K": [0.083, 0.83, 8.2, 67], "600 K": [0.074, 0.74, 7.3, 63], "900 K": [0.067, 0.67, 6.6, 59]}, "second": {"300 K": [0.041, 0.41, 4.1, 35], "600 K": [0.038, 0.38, 3.7, 32], "900 K": [0.034, 0.34, 3.3, 29]}, "third": {"300 K": [0.032, 0.32, 3.3, 31], "600 K": [0.032, 0.32, 3.2, 29], "900 K": [0.03, 0.3, 3.0, 27]}}, "fermi_level_below_the_valence_band_top_eV": {"300 K": [-0.12, -0.06, 0.01, 0.15], "600 K": [-0.29, -0.17, -0.04, 0.14], "900 K": [-0.48, -0.3, -0.11, 0.12]}, "conductivity_mass_in_electron_masses": {"300 K": [0.54, 0.54, 0.54, 0.64], "600 K": [0.59, 0.59, 0.59, 0.68], "900 K": [0.65, 0.65, 0.66, 0.73]}, "seebeck_mass_in_electron_masses": {"300 K": [2.2, 2.2, 2.2, 1.9], "600 K": [2.0, 2.0, 2.0, 1.8], "900 K": [1.9, 1.9, 1.9, 1.7]}, "highest_power_factor_over_relaxation_time_1e10_W_per_m_K2_s": {"300 K": 24, "600 K": 51, "900 K": 73}, "doping_at_that_power_factor_per_cm3": {"300 K": 2e+20, "600 K": 4e+20, "900 K": 6e+20}, "seebeck_coefficient_at_that_power_factor_microvolt_per_K": {"300 K": 152, "600 K": 165, "900 K": 170}, "gap_of_these_bands_eV": 2.03}, "structure": {"cell": {"a": 7.288, "b": 4.448, "c": 4.824, "beta": 90.69}, "sites": [["Se", "4c", 0.1148, 0, 0.3256], ["S", "2a", 0, 0.6933, 0]], "relaxed_in": "r²SCAN+rVV10", "starting_structure": "a calculated one from the Alexandria database"}, "ground_state": {"method": "r²SCAN+rVV10", "program": "dft", "energy_above_hull_meV_per_atom": 35, "magnetic_order": "none"}, "notes_on_the_results": {"notes": ["The bands are r²SCAN's, corrected by a fit to HSE06's own levels at 78 k-points. Near the edges the fit misses a point that is left out of it by about 5 meV, on average.", "The bands have a gap of 2.03 eV, against a gap of 1.46 eV in r²SCAN with spin–orbit coupling.", "Within 0.3 eV of their top, the valence bands have maxima at the zone-boundary point k = (1, 0, −0.5) (one valley) and at the zone-boundary point k = (0.5, 0.5, −0.5) (2 valleys). Here k is in the reciprocal axes of the conventional cell. Valleys with a barrier of under 15 meV between them count as one."]}, "run_times": {"this_property": ["r²SCAN single point, 2 runs (3 atoms): 6 s (128 k-points) and 9 s (486 k-points) on 4 vCPUs (Intel Xeon).", "r²SCAN single point with band energies, 3 runs (3 atoms, 128 k-points): from 6 s (bands at 27 k-points) to 11 s (bands at 215 k-points) on 4 vCPUs (Intel Xeon), summing to 24 s.", "r²SCAN+SOC single point with band energies, 4 runs (3 atoms, 128 k-points): from 9 s (bands at 151 k-points) to 11 s (bands at 263 k-points) on 16 vCPUs (AMD EPYC), summing to 41 s.", "r²SCAN+SOC single point with band energies, 2 runs (3 atoms, 128 k-points): 6 s (bands at 11 k-points) and 12 s (bands at 30 k-points) on 4 vCPUs (AMD EPYC).", "Gaussian-process model of a hybrid's correction to the bands, 3 runs: 3 to 4 s each on 4 vCPUs (AMD EPYC), summing to 10 s.", "HSE06+SOC single point with band energies, 2 runs (3 atoms, 90 k-points, light settings): 31 s (bands at 20 k-points) and 41 s (bands at 28 k-points) on 16 vCPUs (AMD EPYC).", "BoltzTraP2, band interpolation and Boltzmann transport (3 atoms, 10 bands, 664 irreducible k-points): 27 s on 4 vCPUs (AMD EPYC).", "BoltzTraP2, band interpolation and search for valleys (3 atoms, 10 bands, 664 irreducible k-points): 17 s on 4 vCPUs (AMD EPYC).", "Together these used 38 vCPU-minutes."]}}